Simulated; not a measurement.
{"material": "amorphous Al₀.₅Mg₀.₅O₁.₀₇N₀.₁₂ on 4H-SiC", "family": "amorphous insulators on GaN and silicon carbide", "design": {"channel": "4H-SiC", "host": "Al", "guest": "Mg", "share": 0.5, "nitrogen": 0.1}, "what": "one periodic stack of amorphous Al₀.₅Mg₀.₅O₁.₀₇N₀.₁₂ and 4H-SiC(0001), with two interfaces", "formula": "Al28Mg28C120H24N8O70Si120", "method": "Quenched from the melt with the learned potential PET-MAD, and partly relaxed in r²SCAN with the channel's inner planes held. The barriers use this stack's line-up, HSE06 edges for the channel, and dielectric-dependent PBE0 edges for the vibrating glass. The channel is two mirrored halves, whose backs are capped with hydrogen and face each other across a gap.", "check_against_measurements": {"summary": "Barriers for holes were compared with 18 photoemission values from three groups, mostly of simple oxides on GaN. A change of insulator within one group's values was 0.63 eV off, against 1.03 eV for predicting no change, but among the metal oxides alone it was hardly better than predicting no change. Barriers for electrons failed the same check (1.6 eV off, no better than no change), and oxynitrides, the interface's own dipole and the other properties are unchecked.", "properties": {"barrier for holes": {"bar": "missed, with an error in a change of 0.63 eV, where 0.5 was allowed and predicting no change gives 1.03", "least_change_taken_as_resolved": "0.65 eV"}}, "failed": {"barrier for electrons": "an error in a change of 1.63 eV, against a bar of 0.50 and 1.60 for predicting no change"}}, "known_limit": "Against 12 measured cases on GaN and SiC, ten of this method's conduction edges were within about 0.8 eV, as often high as low. MgO's was about 3 eV too low, and that of an oxide of Al and Ti 1.5 eV too high. So a change in the barrier for electrons between insulators was no better than predicting none.", "caveats": ["By our own rule, a cell is partly crystallised if its cations' strongest Bragg peak is over half a perfect crystal's. Glassy ones have 0.15 to 0.4 of it, and some lie between.", "The hybrid's gaps of these glasses can miss those of real films by about 2 eV either way. Silica's is 9.9 eV against a measured 8.9 (Afanas'ev and Stesmans, 2000), and MgO's barriers on GaN are 2.3 eV for holes and 0.1 for electrons, against a measured 1.2 and 2.8 (Supardan and colleagues, 2019)."], "why_null": "On GaN, this method put the conduction edge about 3 eV too low for MgO, and 1.5 eV too high for an oxide of Al and Ti, so it gives no barrier for electrons for insulators like those.", "against_photoemission": "This very pair wasn't compared. In the check's Al₂O₃ on 4H-SiC, the insulator's conduction edge over the channel's valence edge is 0.82 eV below one group's measured value, and the barrier for holes is 0.71 eV above one group's measured value. In the check's Al₂Hf₂O₇ on 4H-SiC, the insulator's conduction edge over the channel's valence edge is 0.24 eV below one group's measured value, and the barrier for holes is 1.01 eV above one group's measured value. Nitrogen moves the valence edge, and this design may miss by another amount.", "quench_ps": 13.8, "partly_crystallised": false, "strongest_bragg_peak_of_the_cations": 0.272, "barriers_ev": {"electrons": null, "holes": 1.683}, "r2scan_gap_at_one_k_point_ev": 2.634, "largest_force_left_ev_angstrom": 0.065, "structure_from_learned_potential": {"lattice_angstrom": [[9.228, 5.328, 0.0], [-9.228, 5.328, 0.0], [0.0, 0.0, 45.526]], "sites_fractional": [["Si", 0.9978, 0.4991, 0.6031], ["Si", 0.1594, 0.8296, 0.6033], ["Si", 0.9967, 0.9979, 0.6027], ["Si", 0.1624, 0.3354, 0.6029], ["Si", 0.33, 0.6651, 0.6011], ["Si", 0.331, 0.1619, 0.6039], ["Si", 0.4965, 0.4996, 0.6005], ["Si", 0.664, 0.8318, 0.6007], ["Si", 0.4974, 0.9998, 0.6019], ["Si", 0.6623, 0.335, 0.6021], ["Si", 0.8285, 0.6665, 0.6017], ["Si", 0.8293, 0.168, 0.6027], ["C", 0.1629, 0.6651, 0.5888], ["C", 0.3288, 0.9964, 0.5888], ["C", 0.1651, 0.1667, 0.5903], ["C", 0.3296, 0.4983, 0.5877], ["C", 0.4978, 0.8332, 0.5882], ["C", 0.4948, 0.3306, 0.5886], ["C", 0.664, 0.666, 0.5871], ["C", 0.8313, 0.0009, 0.5888], ["C", 0.6639, 0.1682, 0.5885], ["C", 0.8317, 0.5003, 0.589], ["C", 0.9957, 0.8325, 0.5882], ["C", 0.9961, 0.3331, 0.5883], ["Si", 0.1657, 0.6664, 0.5469], ["Si", 0.3323, 0.9992, 0.5471], ["Si", 0.1666, 0.1667, 0.5475], ["Si", 0.3324, 0.4993, 0.5464], ["Si", 0.4995, 0.8334, 0.5465], ["Si", 0.4987, 0.3322, 0.5468], ["Si", 0.6665, 0.6668, 0.5461], ["Si", 0.8333, 0.0003, 0.5468], ["Si", 0.6663, 0.1672, 0.5468], ["Si", 0.8334, 0.5, 0.5469], ["Si", 0.9993, 0.8333, 0.5467], ["Si", 0.9992, 0.3335, 0.5468], ["C", 0.1667, 0.5, 0.5329], ["C", 0.3333, 0.8333, 0.5329], ["C", 0.1667, 1.0, 0.5329], ["C", 0.3333, 0.3333, 0.5329], ["C", 0.5, 0.6667, 0.5329], ["C", 0.5, 0.1667, 0.5329], ["C", 0.6667, 0.5, 0.5329], ["C", 0.8333, 0.8333, 0.5329], ["C", 0.6667, 1.0, 0.5329], ["C", 0.8333, 0.3333, 0.5329], ["C", 0.0, 0.6667, 0.5329], ["C", 0.0, 0.1667, 0.5329], ["Si", 0.1667, 0.5, 0.4913], ["Si", 0.3333, 0.8333, 0.4913], ["Si", 0.1667, 1.0, 0.4913], ["Si", 0.3333, 0.3333, 0.4913], ["Si", 0.5, 0.6667, 0.4913], ["Si", 0.5, 0.1667, 0.4913], ["Si", 0.6667, 0.5, 0.4913], ["Si", 0.8333, 0.8333, 0.4913], ["Si", 0.6667, 1.0, 0.4913], ["Si", 0.8333, 0.3333, 0.4913], ["Si", 0.0, 0.6667, 0.4913], ["Si", 0.0, 0.1667, 0.4913], ["C", 0.1667, 0.6667, 0.4775], ["C", 0.3333, 0.0, 0.4775], ["C", 0.1667, 0.1667, 0.4775], ["C", 0.3333, 0.5, 0.4775], ["C", 0.5, 0.8333, 0.4775], ["C", 0.5, 0.3333, 0.4775], ["C", 0.6667, 0.6667, 0.4775], ["C", 0.8333, 0.0, 0.4775], ["C", 0.6667, 0.1667, 0.4775], ["C", 0.8333, 0.5, 0.4775], ["C", 0.0, 0.8333, 0.4775], ["C", 0.0, 0.3333, 0.4775], ["Si", 0.1667, 0.6667, 0.436], ["Si", 0.3333, 0.0, 0.436], ["Si", 0.1667, 0.1667, 0.436], ["Si", 0.3333, 0.5, 0.436], ["Si", 0.5, 0.8333, 0.436], ["Si", 0.5, 0.3333, 0.436], ["Si", 0.6667, 0.6667, 0.436], ["Si", 0.8333, 0.0, 0.436], ["Si", 0.6667, 0.1667, 0.436], ["Si", 0.8333, 0.5, 0.436], ["Si", 0.0, 0.8333, 0.436], ["Si", 0.0, 0.3333, 0.436], ["C", 1.0, 0.5, 0.4223], ["C", 0.1667, 0.8333, 0.4223], ["C", 0.0, 0.0, 0.4223], ["C", 0.1667, 0.3333, 0.4223], ["C", 0.3333, 0.6667, 0.4223], ["C", 0.3333, 0.1667, 0.4223], ["C", 0.5, 0.5, 0.4223], ["C", 0.6667, 0.8333, 0.4223], ["C", 0.5, 1.0, 0.4223], ["C", 0.6667, 0.3333, 0.4223], ["C", 0.8333, 0.6667, 0.4223], ["C", 0.8333, 0.1667, 0.4223], ["Si", 1.0, 0.5, 0.3807], ["Si", 0.1667, 0.8333, 0.3807], ["Si", 0.0, 0.0, 0.3807], ["Si", 0.1667, 0.3333, 0.3807], ["Si", 0.3333, 0.6667, 0.3807], ["Si", 0.3333, 0.1667, 0.3807], ["Si", 0.5, 0.5, 0.3807], ["Si", 0.6667, 0.8333, 0.3807], ["Si", 0.5, 1.0, 0.3807], ["Si", 0.6667, 0.3333, 0.3807], ["Si", 0.8333, 0.6667, 0.3807], ["Si", 0.8333, 0.1667, 0.3807], ["C", 0.1667, 0.6667, 0.3669], ["C", 0.3333, 0.0, 0.3669], ["C", 0.1667, 0.1667, 0.3669], ["C", 0.3333, 0.5, 0.3669], ["C", 0.5, 0.8333, 0.3669], ["C", 0.5, 0.3333, 0.3669], ["C", 0.6667, 0.6667, 0.3669], ["C", 0.8333, 0.0, 0.3669], ["C", 0.6667, 0.1667, 0.3669], ["C", 0.8333, 0.5, 0.3669], ["C", 0.0, 0.8333, 0.3669], ["C", 0.0, 0.3333, 0.3669], ["H", 0.1667, 0.6667, 0.3434], ["H", 0.3333, 0.0, 0.3434], ["H", 0.1667, 0.1667, 0.3434], ["H", 0.3333, 0.5, 0.3434], ["H", 0.5, 0.8333, 0.3434], ["H", 0.5, 0.3333, 0.3434], ["H", 0.6667, 0.6667, 0.3434], ["H", 0.8333, 0.0, 0.3434], ["H", 0.6667, 0.1667, 0.3434], ["H", 0.8333, 0.5, 0.3434], ["H", 0.0, 0.8333, 0.3434], ["H", 0.0, 0.3333, 0.3434], ["Si", 0.0071, 0.5052, 0.002], ["Si", 0.1695, 0.8389, 0.9996], ["Si", 0.0063, 0.0073, 0.9993], ["Si", 0.1733, 0.3379, 1.0], ["Si", 0.3357, 0.6766, 0.9982], ["Si", 0.3396, 0.1774, 0.9994], ["Si", 0.5012, 0.5032, 0.0003], ["Si", 0.6704, 0.836, 0.9999], ["Si", 0.505, 0.0053, 0.9994], ["Si", 0.6741, 0.3385, 0.0008], ["Si", 0.835, 0.6681, 0.9999], ["Si", 0.8396, 0.1697, 0.0008], ["C", 0.1713, 0.6738, 0.0142], ["C", 0.3378, 0.0062, 0.0125], ["C", 0.1718, 0.1712, 0.0143], ["C", 0.3374, 0.508, 0.0131], ["C", 0.5044, 0.8382, 0.0129], ["C", 0.5066, 0.3396, 0.0138], ["C", 0.669, 0.669, 0.0133], ["C", 0.8361, 0.0014, 0.0139], ["C", 0.6712, 0.1702, 0.0135], ["C", 0.8381, 0.5046, 0.0143], ["C", 0.0013, 0.8363, 0.0131], ["C", 0.0046, 0.3364, 0.0142], ["Si", 0.1678, 0.6682, 0.0555], ["Si", 0.3339, 0.001, 0.0548], ["Si", 0.1674, 0.1672, 0.0553], ["Si", 0.3339, 0.5015, 0.055], ["Si", 0.5005, 0.8339, 0.055], ["Si", 0.5007, 0.3343, 0.0554], ["Si", 0.667, 0.6671, 0.0554], ["Si", 0.8338, 0.0, 0.0554], ["Si", 0.6672, 0.167, 0.0554], ["Si", 0.834, 0.501, 0.0557], ["Si", 0.0002, 0.8338, 0.055], ["Si", 0.0009, 0.3335, 0.0556], ["C", 0.1667, 0.5, 0.069], ["C", 0.3333, 0.8333, 0.069], ["C", 0.1667, 1.0, 0.069], ["C", 0.3333, 0.3333, 0.069], ["C", 0.5, 0.6667, 0.069], ["C", 0.5, 0.1667, 0.069], ["C", 0.6667, 0.5, 0.069], ["C", 0.8333, 0.8333, 0.069], ["C", 0.6667, 1.0, 0.069], ["C", 0.8333, 0.3333, 0.069], ["C", 0.0, 0.6667, 0.069], ["C", 0.0, 0.1667, 0.069], ["Si", 0.1667, 0.5, 0.1106], ["Si", 0.3333, 0.8333, 0.1106], ["Si", 0.1667, 1.0, 0.1106], ["Si", 0.3333, 0.3333, 0.1106], ["Si", 0.5, 0.6667, 0.1106], ["Si", 0.5, 0.1667, 0.1106], ["Si", 0.6667, 0.5, 0.1106], ["Si", 0.8333, 0.8333, 0.1106], ["Si", 0.6667, 1.0, 0.1106], ["Si", 0.8333, 0.3333, 0.1106], ["Si", 0.0, 0.6667, 0.1106], ["Si", 0.0, 0.1667, 0.1106], ["C", 0.1667, 0.6667, 0.1245], ["C", 0.3333, 0.0, 0.1245], ["C", 0.1667, 0.1667, 0.1245], ["C", 0.3333, 0.5, 0.1245], ["C", 0.5, 0.8333, 0.1245], ["C", 0.5, 0.3333, 0.1245], ["C", 0.6667, 0.6667, 0.1245], ["C", 0.8333, 0.0, 0.1245], ["C", 0.6667, 0.1667, 0.1245], ["C", 0.8333, 0.5, 0.1245], ["C", 0.0, 0.8333, 0.1245], ["C", 0.0, 0.3333, 0.1245], ["Si", 0.1667, 0.6667, 0.1659], ["Si", 0.3333, 0.0, 0.1659], ["Si", 0.1667, 0.1667, 0.1659], ["Si", 0.3333, 0.5, 0.1659], ["Si", 0.5, 0.8333, 0.1659], ["Si", 0.5, 0.3333, 0.1659], ["Si", 0.6667, 0.6667, 0.1659], ["Si", 0.8333, 0.0, 0.1659], ["Si", 0.6667, 0.1667, 0.1659], ["Si", 0.8333, 0.5, 0.1659], ["Si", 0.0, 0.8333, 0.1659], ["Si", 0.0, 0.3333, 0.1659], ["C", 1.0, 0.5, 0.1796], ["C", 0.1667, 0.8333, 0.1796], ["C", 0.0, 0.0, 0.1796], ["C", 0.1667, 0.3333, 0.1796], ["C", 0.3333, 0.6667, 0.1796], ["C", 0.3333, 0.1667, 0.1796], ["C", 0.5, 0.5, 0.1796], ["C", 0.6667, 0.8333, 0.1796], ["C", 0.5, 1.0, 0.1796], ["C", 0.6667, 0.3333, 0.1796], ["C", 0.8333, 0.6667, 0.1796], ["C", 0.8333, 0.1667, 0.1796], ["Si", 1.0, 0.5, 0.2212], ["Si", 0.1667, 0.8333, 0.2212], ["Si", 0.0, 0.0, 0.2212], ["Si", 0.1667, 0.3333, 0.2212], ["Si", 0.3333, 0.6667, 0.2212], ["Si", 0.3333, 0.1667, 0.2212], ["Si", 0.5, 0.5, 0.2212], ["Si", 0.6667, 0.8333, 0.2212], ["Si", 0.5, 1.0, 0.2212], ["Si", 0.6667, 0.3333, 0.2212], ["Si", 0.8333, 0.6667, 0.2212], ["Si", 0.8333, 0.1667, 0.2212], ["C", 0.1667, 0.6667, 0.2351], ["C", 0.3333, 0.0, 0.2351], ["C", 0.1667, 0.1667, 0.2351], ["C", 0.3333, 0.5, 0.2351], ["C", 0.5, 0.8333, 0.2351], ["C", 0.5, 0.3333, 0.2351], ["C", 0.6667, 0.6667, 0.2351], ["C", 0.8333, 0.0, 0.2351], ["C", 0.6667, 0.1667, 0.2351], ["C", 0.8333, 0.5, 0.2351], ["C", 0.0, 0.8333, 0.2351], ["C", 0.0, 0.3333, 0.2351], ["H", 0.1667, 0.6667, 0.2586], ["H", 0.3333, 0.0, 0.2586], ["H", 0.1667, 0.1667, 0.2586], ["H", 0.3333, 0.5, 0.2586], ["H", 0.5, 0.8333, 0.2586], ["H", 0.5, 0.3333, 0.2586], ["H", 0.6667, 0.6667, 0.2586], ["H", 0.8333, 0.0, 0.2586], ["H", 0.6667, 0.1667, 0.2586], ["H", 0.8333, 0.5, 0.2586], ["H", 0.0, 0.8333, 0.2586], ["H", 0.0, 0.3333, 0.2586], ["O", 0.4794, 0.4633, 0.8594], ["O", 0.646, 0.6602, 0.6792], ["O", 0.7778, 0.4914, 0.6876], ["O", 0.6646, 0.9744, 0.8529], ["O", 0.1068, 0.4852, 0.8085], ["O", 0.1207, 0.0368, 0.7997], ["Mg", 0.8201, 0.3308, 0.6655], ["N", 0.8283, 0.6605, 0.9598], ["N", 0.0126, 0.0114, 0.9614], ["O", 0.8163, 0.6646, 0.6382], ["Al", 0.3018, 0.7902, 0.8606], ["O", 0.424, 0.2331, 0.8093], ["O", 0.0207, 0.6061, 0.7528], ["O", 0.6566, 0.3463, 0.6384], ["Al", 0.4055, 0.1966, 0.89], ["Mg", 0.9969, 0.1716, 0.6624], ["Al", 0.3894, 0.1763, 0.7704], ["O", 0.3642, 0.6781, 0.8422], ["Al", 0.2674, 0.5036, 0.8261], ["O", 0.3316, 0.6532, 0.637], ["O", 0.328, 0.988, 0.7704], ["O", 0.6955, 0.3491, 0.9645], ["Al", 0.8199, 0.8326, 0.6618], ["O", 0.137, 0.8189, 0.6386], ["N", 0.5503, 0.1824, 0.8626], ["Al", 0.6202, 0.5095, 0.8859], ["O", 0.148, 0.4235, 0.7434], ["Al", 0.9907, 0.8355, 0.9481], ["O", 0.3145, 0.4971, 0.9146], ["O", 0.5546, 0.2704, 0.7514], ["Mg", 0.2153, 0.0607, 0.935], ["O", 0.8993, 0.4726, 0.9135], ["Al", 0.952, 0.7231, 0.7629], ["Mg", 0.7641, 0.6481, 0.7112], ["O", 0.9427, 0.8123, 0.6874], ["O", 0.2718, 0.2328, 0.9107], ["O", 0.4455, 0.5224, 0.729], ["Mg", 0.8207, 0.6961, 0.8289], ["O", 0.9895, 0.8946, 0.7493], ["O", 0.6282, 0.6546, 0.9079], ["Mg", 0.1544, 0.9736, 0.6655], ["Al", 0.0129, 0.1791, 0.9469], ["Mg", 0.6722, 0.7141, 0.7731], ["O", 0.3798, 0.0604, 0.9163], ["O", 0.4887, 0.3481, 0.6853], ["Mg", 0.72, 0.3652, 0.8404], ["O", 0.4981, 0.8037, 0.6834], ["O", 0.1485, 0.344, 0.6386], ["Al", 0.4673, 0.1201, 0.6624], ["Mg", 0.8601, 0.284, 0.898], ["Al", 0.4038, 0.1024, 0.8371], ["O", 0.5145, 0.0101, 0.9631], ["O", 0.7077, 0.8088, 0.8121], ["Mg", 0.9546, 0.5665, 0.8759], ["O", 0.6791, 0.1207, 0.9115], ["Al", 0.4824, 0.421, 0.8221], ["Mg", 0.0811, 0.9013, 0.8735], ["O", 0.6294, 0.1706, 0.6842], ["O", 0.8293, 0.3579, 0.7923], ["O", 0.5906, 0.9802, 0.7818], ["O", 0.7773, 0.562, 0.8647], ["Mg", 0.1775, 0.5109, 0.9428], ["Al", 0.853, 0.4979, 0.9479], ["Al", 0.0596, 0.2793, 0.7199], ["Al", 0.8092, 0.966, 0.8354], ["Al", 0.4885, 0.6585, 0.6581], ["Al", 0.3442, 0.3697, 0.9396], ["O", 0.5078, 0.5138, 0.6364], ["O", 0.2607, 0.2188, 0.7568], ["Al", 0.3543, 0.3864, 0.6984], ["O", 0.6613, 0.8239, 0.6373], ["O", 0.0002, 0.3402, 0.6881], ["O", 0.0069, 0.5095, 0.966], ["O", 0.3512, 0.9181, 0.8288], ["O", 0.8265, 0.1704, 0.6388], ["Al", 0.9938, 0.3209, 0.8319], ["O", 0.3316, 0.5196, 0.6799], ["O", 0.5036, 0.5096, 0.963], ["N", 0.4241, 0.8422, 0.8927], ["N", 0.1775, 0.3368, 0.9628], ["O", 0.9413, 0.934, 0.8506], ["Al", 0.573, 0.0287, 0.8799], ["Al", 0.9941, 0.5366, 0.7901], ["Al", 0.439, 0.9203, 0.7595], ["O", 0.1228, 0.7424, 0.8656], ["O", 0.3238, 0.6917, 0.9627], ["O", 0.8985, 0.1403, 0.8164], ["Al", 0.0818, 0.0724, 0.7647], ["O", 0.0012, 0.4989, 0.6402], ["Mg", 0.5577, 0.2006, 0.9365], ["O", 0.7654, 0.6109, 0.7536], ["Mg", 0.8682, 0.945, 0.7216], ["O", 0.8294, 0.9895, 0.6824], ["O", 0.3307, 0.9773, 0.6855], ["Mg", 0.1622, 0.5977, 0.729], ["O", 0.9905, 0.9907, 0.6395], ["O", 0.3341, 0.1427, 0.6402], ["O", 0.1673, 0.6522, 0.6864], ["O", 0.6755, 0.7988, 0.7352], ["O", 0.9572, 0.1296, 0.7467], ["N", 0.9813, 0.6986, 0.8022], ["Mg", 0.7958, 0.152, 0.7809], ["Mg", 0.662, 0.0031, 0.6654], ["Mg", 0.6787, 0.0022, 0.9434], ["O", 0.0546, 0.8851, 0.9137], ["Mg", 0.6149, 0.3087, 0.7105], ["O", 0.0035, 0.2393, 0.9119], ["Al", 0.5021, 0.712, 0.719], ["O", 0.1601, 0.8473, 0.9632], ["N", 0.1608, 0.3332, 0.8462], ["Al", 0.6383, 0.4886, 0.6609], ["Mg", 0.4534, 0.6628, 0.8898], ["O", 0.6619, 0.4949, 0.8113], ["O", 0.8976, 0.3692, 0.8568], ["Mg", 0.3482, 0.872, 0.9332], ["O", 0.5505, 0.3585, 0.9101], ["Al", 0.338, 0.8182, 0.6931], ["Al", 0.1638, 0.4995, 0.6627], ["Mg", 0.9866, 0.6615, 0.6658], ["Mg", 0.7011, 0.4261, 0.7748], ["O", 0.1719, 0.2315, 0.6988], ["Al", 0.6574, 0.6633, 0.9457], ["O", 0.8484, 0.1585, 0.9647], ["O", 0.6681, 0.8236, 0.9627], ["Mg", 0.1199, 0.1292, 0.8355], ["O", 0.3911, 0.4922, 0.8007], ["N", 0.3738, 0.7775, 0.7331], ["O", 0.3575, 0.207, 0.9639], ["O", 0.507, 0.0089, 0.6378], ["Mg", 0.3102, 0.4232, 0.7611], ["Mg", 0.5316, 0.8609, 0.8199], ["Mg", 0.1747, 0.885, 0.8032], ["Mg", 0.1847, 0.3276, 0.8891], ["O", 0.2604, 0.0914, 0.86]]}, "structure_after_r2scan": {"lattice_angstrom": [[9.228, 5.328, 0.0], [-9.228, 5.328, 0.0], [0.0, 0.0, 45.526]], "sites_fractional": [["Si", 0.9979, 0.4969, 0.6029], ["Si", 0.1594, 0.8274, 0.6031], ["Si", 0.9967, 0.9957, 0.6025], ["Si", 0.1626, 0.3332, 0.6027], ["Si", 0.33, 0.6629, 0.6011], ["Si", 0.3314, 0.1596, 0.6039], ["Si", 0.4965, 0.4975, 0.6003], ["Si", 0.6639, 0.8297, 0.6006], ["Si", 0.4973, 0.9975, 0.6017], ["Si", 0.6627, 0.3333, 0.6019], ["Si", 0.8286, 0.6647, 0.6015], ["Si", 0.8292, 0.1657, 0.6025], ["C", 0.1633, 0.6635, 0.5887], ["C", 0.3288, 0.9944, 0.5887], ["C", 0.1653, 0.1648, 0.5903], ["C", 0.3297, 0.4965, 0.5876], ["C", 0.4977, 0.8311, 0.5882], ["C", 0.4949, 0.3289, 0.5885], ["C", 0.6638, 0.6642, 0.587], ["C", 0.8312, 0.9989, 0.5887], ["C", 0.6638, 0.1664, 0.5884], ["C", 0.832, 0.4989, 0.5889], ["C", 0.9958, 0.8308, 0.5881], ["C", 0.9962, 0.3311, 0.5883], ["Si", 0.1658, 0.666, 0.547], ["Si", 0.3322, 0.9988, 0.5471], ["Si", 0.1667, 0.1663, 0.5476], ["Si", 0.3323, 0.499, 0.5465], ["Si", 0.4994, 0.833, 0.5466], ["Si", 0.4986, 0.3319, 0.5468], ["Si", 0.6665, 0.6665, 0.5461], ["Si", 0.8332, 1.0, 0.5469], ["Si", 0.6664, 0.167, 0.5469], ["Si", 0.8335, 0.4998, 0.547], ["Si", 0.9992, 0.8329, 0.5468], ["Si", 0.9992, 0.3331, 0.5469], ["C", 0.1667, 0.5, 0.5329], ["C", 0.3333, 0.8333, 0.5329], ["C", 0.1667, 1.0, 0.5329], ["C", 0.3333, 0.3333, 0.5329], ["C", 0.5, 0.6667, 0.5329], ["C", 0.5, 0.1667, 0.5329], ["C", 0.6667, 0.5, 0.5329], ["C", 0.8333, 0.8333, 0.5329], ["C", 0.6667, 1.0, 0.5329], ["C", 0.8333, 0.3333, 0.5329], ["C", 0.0, 0.6667, 0.5329], ["C", 0.0, 0.1667, 0.5329], ["Si", 0.1667, 0.5, 0.4913], ["Si", 0.3333, 0.8333, 0.4913], ["Si", 0.1667, 1.0, 0.4913], ["Si", 0.3333, 0.3333, 0.4913], ["Si", 0.5, 0.6667, 0.4913], ["Si", 0.5, 0.1667, 0.4913], ["Si", 0.6667, 0.5, 0.4913], ["Si", 0.8333, 0.8333, 0.4913], ["Si", 0.6667, 1.0, 0.4913], ["Si", 0.8333, 0.3333, 0.4913], ["Si", 0.0, 0.6667, 0.4913], ["Si", 0.0, 0.1667, 0.4913], ["C", 0.1667, 0.6667, 0.4775], ["C", 0.3333, 0.0, 0.4775], ["C", 0.1667, 0.1667, 0.4775], ["C", 0.3333, 0.5, 0.4775], ["C", 0.5, 0.8333, 0.4775], ["C", 0.5, 0.3333, 0.4775], ["C", 0.6667, 0.6667, 0.4775], ["C", 0.8333, 0.0, 0.4775], ["C", 0.6667, 0.1667, 0.4775], ["C", 0.8333, 0.5, 0.4775], ["C", 0.0, 0.8333, 0.4775], ["C", 0.0, 0.3333, 0.4775], ["Si", 0.1667, 0.6667, 0.436], ["Si", 0.3333, 0.0, 0.436], ["Si", 0.1667, 0.1667, 0.436], ["Si", 0.3333, 0.5, 0.436], ["Si", 0.5, 0.8333, 0.436], ["Si", 0.5, 0.3333, 0.436], ["Si", 0.6667, 0.6667, 0.436], ["Si", 0.8333, 0.0, 0.436], ["Si", 0.6667, 0.1667, 0.436], ["Si", 0.8333, 0.5, 0.436], ["Si", 0.0, 0.8333, 0.436], ["Si", 0.0, 0.3333, 0.436], ["C", 1.0, 0.5, 0.4223], ["C", 0.1667, 0.8333, 0.4223], ["C", 0.0, 0.0, 0.4223], ["C", 0.1667, 0.3333, 0.4223], ["C", 0.3333, 0.6667, 0.4223], ["C", 0.3333, 0.1667, 0.4223], ["C", 0.5, 0.5, 0.4223], ["C", 0.6667, 0.8333, 0.4223], ["C", 0.5, 1.0, 0.4223], ["C", 0.6667, 0.3333, 0.4223], ["C", 0.8333, 0.6667, 0.4223], ["C", 0.8333, 0.1667, 0.4223], ["Si", 1.0, 0.5, 0.3807], ["Si", 0.1667, 0.8333, 0.3807], ["Si", 0.0, 0.0, 0.3807], ["Si", 0.1667, 0.3333, 0.3807], ["Si", 0.3333, 0.6667, 0.3807], ["Si", 0.3333, 0.1667, 0.3807], ["Si", 0.5, 0.5, 0.3807], ["Si", 0.6667, 0.8333, 0.3807], ["Si", 0.5, 1.0, 0.3807], ["Si", 0.6667, 0.3333, 0.3807], ["Si", 0.8333, 0.6667, 0.3807], ["Si", 0.8333, 0.1667, 0.3807], ["C", 0.1667, 0.6667, 0.3669], ["C", 0.3333, 0.0, 0.3669], ["C", 0.1667, 0.1667, 0.3669], ["C", 0.3333, 0.5, 0.3669], ["C", 0.5, 0.8333, 0.3669], ["C", 0.5, 0.3333, 0.3669], ["C", 0.6667, 0.6667, 0.3669], ["C", 0.8333, 0.0, 0.3669], ["C", 0.6667, 0.1667, 0.3669], ["C", 0.8333, 0.5, 0.3669], ["C", 0.0, 0.8333, 0.3669], ["C", 0.0, 0.3333, 0.3669], ["H", 0.1667, 0.6667, 0.3434], ["H", 0.3333, 0.0, 0.3434], ["H", 0.1667, 0.1667, 0.3434], ["H", 0.3333, 0.5, 0.3434], ["H", 0.5, 0.8333, 0.3434], ["H", 0.5, 0.3333, 0.3434], ["H", 0.6667, 0.6667, 0.3434], ["H", 0.8333, 0.0, 0.3434], ["H", 0.6667, 0.1667, 0.3434], ["H", 0.8333, 0.5, 0.3434], ["H", 0.0, 0.8333, 0.3434], ["H", 0.0, 0.3333, 0.3434], ["Si", 0.0055, 0.5033, 0.0019], ["Si", 0.1689, 0.8368, 0.9996], ["Si", 0.0048, 0.0048, 0.9991], ["Si", 0.171, 0.3352, 0.9998], ["Si", 0.3344, 0.6739, 0.9981], ["Si", 0.3381, 0.175, 0.9994], ["Si", 0.4994, 0.5004, 0.0003], ["Si", 0.6687, 0.8329, 0.9998], ["Si", 0.5036, 0.0027, 0.9993], ["Si", 0.6726, 0.3358, 0.0006], ["Si", 0.8336, 0.6652, 0.9997], ["Si", 0.8378, 0.1674, 0.0007], ["C", 0.1701, 0.6716, 0.0141], ["C", 0.3367, 0.0042, 0.0125], ["C", 0.1703, 0.1691, 0.0143], ["C", 0.336, 0.5054, 0.013], ["C", 0.5033, 0.8358, 0.0129], ["C", 0.5055, 0.3375, 0.0137], ["C", 0.6677, 0.6664, 0.0131], ["C", 0.8347, 0.9992, 0.0138], ["C", 0.6699, 0.1681, 0.0135], ["C", 0.8367, 0.5023, 0.0142], ["C", 0.0002, 0.834, 0.013], ["C", 0.0031, 0.3348, 0.0141], ["Si", 0.1676, 0.6678, 0.0553], ["Si", 0.3337, 0.0007, 0.0547], ["Si", 0.1672, 0.1668, 0.0552], ["Si", 0.3336, 0.5011, 0.0548], ["Si", 0.5004, 0.8335, 0.0548], ["Si", 0.5007, 0.3339, 0.0553], ["Si", 0.6668, 0.6666, 0.0552], ["Si", 0.8334, 0.9996, 0.0552], ["Si", 0.667, 0.1666, 0.0552], ["Si", 0.8338, 0.5006, 0.0556], ["Si", 0.9998, 0.8333, 0.0549], ["Si", 0.0006, 0.3332, 0.0554], ["C", 0.1667, 0.5, 0.069], ["C", 0.3333, 0.8333, 0.069], ["C", 0.1667, 1.0, 0.069], ["C", 0.3333, 0.3333, 0.069], ["C", 0.5, 0.6667, 0.069], ["C", 0.5, 0.1667, 0.069], ["C", 0.6667, 0.5, 0.069], ["C", 0.8333, 0.8333, 0.069], ["C", 0.6667, 1.0, 0.069], ["C", 0.8333, 0.3333, 0.069], ["C", 0.0, 0.6667, 0.069], ["C", 0.0, 0.1667, 0.069], ["Si", 0.1667, 0.5, 0.1106], ["Si", 0.3333, 0.8333, 0.1106], ["Si", 0.1667, 1.0, 0.1106], ["Si", 0.3333, 0.3333, 0.1106], ["Si", 0.5, 0.6667, 0.1106], ["Si", 0.5, 0.1667, 0.1106], ["Si", 0.6667, 0.5, 0.1106], ["Si", 0.8333, 0.8333, 0.1106], ["Si", 0.6667, 1.0, 0.1106], ["Si", 0.8333, 0.3333, 0.1106], ["Si", 0.0, 0.6667, 0.1106], ["Si", 0.0, 0.1667, 0.1106], ["C", 0.1667, 0.6667, 0.1245], ["C", 0.3333, 0.0, 0.1245], ["C", 0.1667, 0.1667, 0.1245], ["C", 0.3333, 0.5, 0.1245], ["C", 0.5, 0.8333, 0.1245], ["C", 0.5, 0.3333, 0.1245], ["C", 0.6667, 0.6667, 0.1245], ["C", 0.8333, 0.0, 0.1245], ["C", 0.6667, 0.1667, 0.1245], ["C", 0.8333, 0.5, 0.1245], ["C", 0.0, 0.8333, 0.1245], ["C", 0.0, 0.3333, 0.1245], ["Si", 0.1667, 0.6667, 0.1659], ["Si", 0.3333, 0.0, 0.1659], ["Si", 0.1667, 0.1667, 0.1659], ["Si", 0.3333, 0.5, 0.1659], ["Si", 0.5, 0.8333, 0.1659], ["Si", 0.5, 0.3333, 0.1659], ["Si", 0.6667, 0.6667, 0.1659], ["Si", 0.8333, 0.0, 0.1659], ["Si", 0.6667, 0.1667, 0.1659], ["Si", 0.8333, 0.5, 0.1659], ["Si", 0.0, 0.8333, 0.1659], ["Si", 0.0, 0.3333, 0.1659], ["C", 1.0, 0.5, 0.1796], ["C", 0.1667, 0.8333, 0.1796], ["C", 0.0, 0.0, 0.1796], ["C", 0.1667, 0.3333, 0.1796], ["C", 0.3333, 0.6667, 0.1796], ["C", 0.3333, 0.1667, 0.1796], ["C", 0.5, 0.5, 0.1796], ["C", 0.6667, 0.8333, 0.1796], ["C", 0.5, 1.0, 0.1796], ["C", 0.6667, 0.3333, 0.1796], ["C", 0.8333, 0.6667, 0.1796], ["C", 0.8333, 0.1667, 0.1796], ["Si", 1.0, 0.5, 0.2212], ["Si", 0.1667, 0.8333, 0.2212], ["Si", 0.0, 0.0, 0.2212], ["Si", 0.1667, 0.3333, 0.2212], ["Si", 0.3333, 0.6667, 0.2212], ["Si", 0.3333, 0.1667, 0.2212], ["Si", 0.5, 0.5, 0.2212], ["Si", 0.6667, 0.8333, 0.2212], ["Si", 0.5, 1.0, 0.2212], ["Si", 0.6667, 0.3333, 0.2212], ["Si", 0.8333, 0.6667, 0.2212], ["Si", 0.8333, 0.1667, 0.2212], ["C", 0.1667, 0.6667, 0.2351], ["C", 0.3333, 0.0, 0.2351], ["C", 0.1667, 0.1667, 0.2351], ["C", 0.3333, 0.5, 0.2351], ["C", 0.5, 0.8333, 0.2351], ["C", 0.5, 0.3333, 0.2351], ["C", 0.6667, 0.6667, 0.2351], ["C", 0.8333, 0.0, 0.2351], ["C", 0.6667, 0.1667, 0.2351], ["C", 0.8333, 0.5, 0.2351], ["C", 0.0, 0.8333, 0.2351], ["C", 0.0, 0.3333, 0.2351], ["H", 0.1667, 0.6667, 0.2586], ["H", 0.3333, 0.0, 0.2586], ["H", 0.1667, 0.1667, 0.2586], ["H", 0.3333, 0.5, 0.2586], ["H", 0.5, 0.8333, 0.2586], ["H", 0.5, 0.3333, 0.2586], ["H", 0.6667, 0.6667, 0.2586], ["H", 0.8333, 0.0, 0.2586], ["H", 0.6667, 0.1667, 0.2586], ["H", 0.8333, 0.5, 0.2586], ["H", 0.0, 0.8333, 0.2586], ["H", 0.0, 0.3333, 0.2586], ["O", 0.4759, 0.4368, 0.8595], ["O", 0.6451, 0.6542, 0.6791], ["O", 0.7784, 0.4866, 0.6871], ["O", 0.6601, 0.9583, 0.8529], ["O", 0.1043, 0.4715, 0.8082], ["O", 0.1138, 0.0219, 0.7997], ["Mg", 0.8201, 0.3266, 0.665], ["N", 0.8266, 0.656, 0.9595], ["N", 0.0104, 0.0074, 0.9613], ["O", 0.816, 0.6625, 0.638], ["Al", 0.2976, 0.7775, 0.8607], ["O", 0.419, 0.2163, 0.8088], ["O", 0.0197, 0.5948, 0.7519], ["O", 0.6579, 0.3443, 0.6381], ["Al", 0.407, 0.1905, 0.8895], ["Mg", 0.9959, 0.1667, 0.662], ["Al", 0.3865, 0.1613, 0.77], ["O", 0.3594, 0.663, 0.8428], ["Al", 0.2632, 0.4886, 0.8264], ["O", 0.3314, 0.6485, 0.6369], ["O", 0.3232, 0.973, 0.7701], ["O", 0.6944, 0.3444, 0.9644], ["Al", 0.8195, 0.8276, 0.6615], ["O", 0.1364, 0.8159, 0.6384], ["N", 0.5461, 0.1678, 0.8624], ["Al", 0.6182, 0.4989, 0.8858], ["O", 0.1464, 0.4119, 0.7434], ["Al", 0.9899, 0.8321, 0.9482], ["O", 0.3082, 0.49, 0.9145], ["O", 0.5519, 0.2564, 0.7511], ["Mg", 0.216, 0.0567, 0.9348], ["O", 0.8985, 0.4616, 0.9134], ["Al", 0.9496, 0.709, 0.7625], ["Mg", 0.7641, 0.6413, 0.711], ["O", 0.9424, 0.8077, 0.6872], ["O", 0.2769, 0.2311, 0.9106], ["O", 0.4431, 0.5121, 0.7292], ["Mg", 0.8169, 0.681, 0.8282], ["O", 0.9867, 0.8808, 0.749], ["O", 0.6232, 0.6434, 0.9077], ["Mg", 0.1538, 0.9691, 0.6654], ["Al", 0.009, 0.1729, 0.9469], ["Mg", 0.6713, 0.7032, 0.7723], ["O", 0.3789, 0.0547, 0.9164], ["O", 0.489, 0.3439, 0.685], ["Mg", 0.7128, 0.3517, 0.8411], ["O", 0.498, 0.7982, 0.6832], ["O", 0.1487, 0.3409, 0.6384], ["Al", 0.4655, 0.1113, 0.6623], ["Mg", 0.8576, 0.2722, 0.8976], ["Al", 0.3988, 0.0877, 0.8371], ["O", 0.5142, 0.0067, 0.9631], ["O", 0.704, 0.7935, 0.8118], ["Mg", 0.9512, 0.5536, 0.8755], ["O", 0.6768, 0.1097, 0.9111], ["Al", 0.4778, 0.4031, 0.8218], ["Mg", 0.078, 0.8903, 0.8736], ["O", 0.6289, 0.1647, 0.6839], ["O", 0.8294, 0.3433, 0.7898], ["O", 0.5866, 0.9652, 0.7817], ["O", 0.7755, 0.553, 0.8646], ["Mg", 0.1743, 0.5081, 0.9428], ["Al", 0.8508, 0.4923, 0.9474], ["Al", 0.058, 0.2693, 0.7195], ["Al", 0.805, 0.9518, 0.835], ["Al", 0.4882, 0.6538, 0.6579], ["Al", 0.3389, 0.3637, 0.9402], ["O", 0.5076, 0.5101, 0.6363], ["O", 0.2578, 0.2045, 0.7567], ["Al", 0.3535, 0.3801, 0.6982], ["O", 0.6607, 0.8197, 0.6372], ["O", 0.9999, 0.3339, 0.688], ["O", 0.0052, 0.5079, 0.9658], ["O", 0.3464, 0.9033, 0.8288], ["O", 0.8262, 0.1663, 0.6386], ["Al", 0.9891, 0.3074, 0.8314], ["O", 0.3325, 0.515, 0.68], ["O", 0.5006, 0.5053, 0.9628], ["N", 0.4197, 0.8329, 0.8929], ["N", 0.1725, 0.3323, 0.9625], ["O", 0.9374, 0.9214, 0.8506], ["Al", 0.5696, 0.0163, 0.8797], ["Al", 0.993, 0.5221, 0.789], ["Al", 0.4357, 0.9072, 0.7594], ["O", 0.1191, 0.7303, 0.866], ["O", 0.3225, 0.6873, 0.9626], ["O", 0.8921, 0.1262, 0.8162], ["Al", 0.0791, 0.0586, 0.7645], ["O", 0.0011, 0.4949, 0.6399], ["Mg", 0.5586, 0.1936, 0.9361], ["O", 0.7625, 0.5973, 0.7533], ["Mg", 0.8685, 0.9348, 0.7209], ["O", 0.829, 0.9841, 0.6822], ["O", 0.3297, 0.9698, 0.6854], ["Mg", 0.1604, 0.5852, 0.7282], ["O", 0.9896, 0.9866, 0.6392], ["O", 0.3355, 0.1389, 0.6401], ["O", 0.1672, 0.6462, 0.6858], ["O", 0.6749, 0.7874, 0.7345], ["O", 0.9569, 0.1178, 0.7462], ["N", 0.9762, 0.6811, 0.8017], ["Mg", 0.7925, 0.1377, 0.7803], ["Mg", 0.6618, 0.997, 0.6649], ["Mg", 0.6764, 0.9955, 0.9436], ["O", 0.054, 0.8799, 0.9139], ["Mg", 0.6133, 0.3021, 0.7102], ["O", 0.999, 0.2239, 0.9112], ["Al", 0.5005, 0.7018, 0.7185], ["O", 0.1597, 0.8446, 0.9632], ["N", 0.1544, 0.3184, 0.8461], ["Al", 0.638, 0.4843, 0.6606], ["Mg", 0.4492, 0.6567, 0.8908], ["O", 0.6578, 0.4763, 0.8113], ["O", 0.8925, 0.3566, 0.8562], ["Mg", 0.3461, 0.8671, 0.9334], ["O", 0.558, 0.3491, 0.9095], ["Al", 0.3375, 0.8111, 0.6934], ["Al", 0.1654, 0.4955, 0.6623], ["Mg", 0.9872, 0.6571, 0.6652], ["Mg", 0.699, 0.4115, 0.7745], ["O", 0.172, 0.2246, 0.6982], ["Al", 0.6553, 0.6576, 0.9455], ["O", 0.846, 0.155, 0.9645], ["O", 0.6657, 0.8178, 0.9625], ["Mg", 0.1147, 0.1153, 0.8355], ["O", 0.3871, 0.4767, 0.8011], ["N", 0.3719, 0.7656, 0.7328], ["O", 0.3541, 0.2043, 0.9639], ["O", 0.5067, 0.0038, 0.6376], ["Mg", 0.3072, 0.4095, 0.7612], ["Mg", 0.527, 0.8454, 0.82], ["Mg", 0.168, 0.8697, 0.8033], ["Mg", 0.1825, 0.3172, 0.8888], ["O", 0.2572, 0.0801, 0.86]]}, "definitions": "The barrier for holes is the channel's valence edge less the insulator's, and that for electrons is the insulator's conduction edge less the channel's. By our own rule, the glass's valence edge passes over one filled level for every 20 anions, which in oxides usually puts it 0.2 to 0.7 eV under the highest, and with nitrogen can put it further. Its conduction edge passes over up to as many empty levels that are spread over fewer than ten atoms.", "run_times": ["r²SCAN and HSE06 on the channel's crystal (8 atoms): 8 s on 16 vCPUs (Intel Xeon).", "melt, quench and vibrations of the glass with PET-MAD, 6 runs (127 atoms): 1,495 to 3,050 s each on 4 vCPUs (AMD EPYC, Intel Xeon).", "r²SCAN relaxation of the glass in the DFT code, 6 runs (127 atoms): 108 to 503 s each on 16 vCPUs (Intel Xeon).", "levels of the glass in the DFT code, once with HSE06 and twice with dielectric-dependent PBE0, 6 runs (127 atoms): 316 to 411 s each on 16 vCPUs (Intel Xeon).", "melt and quench of the insulator on the channel with PET-MAD, 10 runs (302 atoms): 860 to 1,791 s each on 16 vCPUs (AMD EPYC, Intel Xeon).", "r²SCAN relaxation of the stack in the DFT code, 10 runs (398 atoms): 168 to 480 s each on 16 vCPUs (Intel Xeon)."]}